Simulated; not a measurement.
{"formula": "Sr2HfCl8", "space_group": "C2/m", "property": "effective masses", "method": {"name": "r²SCAN+rVV10 without spin–orbit coupling or phonons, as the bare bands' conductivity masses, averaged over each edge's carriers at 300 K", "program": "The DFT code and BoltzTraP2 26.3.1"}, "notes": ["A carrier's mass is the harmonic mean over directions.", "The distance to the next band is the least at one k-point, among the states within 0.1 eV of the edge.", "Coordinates of k are in the reciprocal axes of the conventional cell.", "The remaining notes are on the crystal's structure and ground state.", "The gap of a halide in r²SCAN+rVV10 is typically 25 to 35% too narrow, by our tests."], "caution": "Some of these results are doubtful; see the notes after them.", "structure": {"cell": {"a": 11.873, "b": 9.244, "c": 5.817, "beta": 101.15}, "sites": [["Sr", "4i", 0.3477, 0, 0.1678], ["Hf", "2a", 0, 0, 0], ["Cl", "4i", 0.1369, 0, 0.3648], ["Cl", "4i", 0.4059, 0, 0.7025], ["Cl", "8j", 0.1206, 0.1824, 0.8564]], "relaxed_in": "r²SCAN+rVV10", "starting_structure": "a calculated one from the Alexandria database"}, "values": {"electron_mass_mₑ": 4.5, "electron_masses_by_direction_mₑ": {"along b": 2.3, "along a": 4.9, "normal to the ab plane": 36}, "electron_density_of_states_mass_mₑ": 4.8, "effective_density_of_conduction_states_at_300_K_per_cm3": 2.6e+20, "conduction_bottom_at": "zone-boundary point k = (1, 0, 0)", "distance_to_the_next_conduction_band_eV": 0.15, "hole_mass_mₑ": 2.9, "hole_masses_by_direction_mₑ": {"at 8° from c": 1.5, "along b": 4.2, "at 8° from the normal to the bc plane": 8.4}, "hole_density_of_states_mass_mₑ": 3.9, "effective_density_of_valence_states_at_300_K_per_cm3": 1.9e+20, "valence_top_at": "zone-boundary point k = (1, 0, −0.5)", "distance_to_the_next_valence_band_eV": 0.08}, "ground_state": {"method": "r²SCAN+rVV10", "program": "dft", "energy_above_hull_meV_per_atom": 41, "magnetic_order": "none"}, "notes_on_the_results": {"on_the_method": {"known_error": "We have no test on bands as narrow as its electrons', whose masses depend strongly on the functional, and whose real carriers often hop as small polarons, while in our tests the holes' masses of nine semiconductors were 13% off HSE06's."}}, "run_times": {"this_property": ["r²SCAN+rVV10 single point with band energies, 5 runs (11 atoms, 30 k-points): from 9 s (bands at 55 k-points) to 21 s (bands at 201 k-points) on 16 vCPUs (Intel Xeon), summing to 86 s.", "BoltzTraP2, band interpolation and Boltzmann transport (11 atoms, 9 bands, 510 irreducible k-points): 8 s on 4 vCPUs (AMD EPYC).", "Together these used 23 vCPU-minutes."]}}